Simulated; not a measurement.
{"formula": "CrMnCoGa", "space_group": "F-43m", "property": "Bader charges", "method": {"name": "r²SCAN, with Bader's analysis of the density", "program": "our DFT code", "known_error": "In our tests on over 100 crystals, our DFT code's and VASP's mean charges of an element differed by 0.01 e in the median, and by about 0.3 e at most, in perchlorates, where our DFT code's match a calculation with all the electrons."}, "notes": ["A Bader charge is not an oxidation state: in a salt it's usually smaller, and in an alloy it also counts how the atoms share the space.", "Our own script averages the atoms' charges, and gives any maximum of the density on a bond between two like atoms of a non-metal or metalloid to those atoms.", "Electrons between the atoms, as in an electride, count as an atom's unless the density has a maximum there.", "The remaining notes are on the crystal's structure and ground state.", "r²SCAN can give a metal moments that are too large, or that the real one lacks, and can choose the wrong order."], "values": {"mean_charges_e": {"Cr": 0.41, "Mn": 0.27, "Co": -0.44, "Ga": -0.23}, "mean_basin_volumes_Å3": {"Cr": 11.9, "Mn": 12.0, "Co": 13.4, "Ga": 14.1}}, "structure": {"cell": {"a": 5.902}, "sites": [["Cr", "4a", 0, 0, 0], ["Mn", "4c", 0.25, 0.25, 0.25], ["Co", "4b", 0.5, 0.5, 0.5], ["Ga", "4d", 0.75, 0.75, 0.75]], "relaxed_in": "r²SCAN", "starting_structure": "a calculated one from the Alexandria database"}, "ground_state": {"method": "r²SCAN", "program": "our DFT code", "energy_above_hull_meV_per_atom": 0, "magnetic_order": "ferrimagnetic"}, "run_times": {"this_property": ["Our DFT code, r²SCAN single point with Bader charges (4 atoms, 16×16×16 k-mesh, spin-polarised): 59 s on 4 vCPUs (AMD EPYC)."]}}